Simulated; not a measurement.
{"series": "Interstitial H, in a stack of monoclinic HfO₂(010) between TiN(001) electrodes, by its depth", "what_changes": "its depth", "about": "These values are gathered from the members' own records, and the series may have further members that aren't given here. A pair of members is compared in the methods that have both. The methods disagree on it if two put it in opposite orders, each by more than any stated margin, and it's otherwise too close to tell if one is within that margin. Signs are counted likewise. A percentage is null where the mean size is within the margin. Agreement between methods doesn't show that they're right.", "quantities": [{"quantity": "the formation energy at the electrode's Fermi level, with atoms from their elements, in eV"}, {"quantity": "the shift of the electron barrier at the nearer interface, in eV", "methods_and_checks": ["Plane-wave PAW DFT, with waves that fade out about a cutoff of 510 eV and end at 561, a shifted 2×2×1 k-mesh and 0.2 eV of Gaussian smearing, extrapolated to none. The meta-GGA r²SCAN relaxed all the atoms, and so did the screened hybrid HSE06 for a defect that was put over 3.5 Å into the oxide. The other values, with the meta-GGA LAK's and the GGA PBEsol's, are single points on r²SCAN's structures. Each functional's last run had a search for lower electronic states, and a free spin unless a note says otherwise. A hybrid gives the oxide the widest gap of these, and is the least suited to the metal. Against 10 measured barriers for electrons, in stacks with stoichiometric interfaces, HSE06 was 1.34 eV off on average (42% of their size), mostly too low. That failed our check, as it did no better between like cases than predicting no change. Against 8 measured barriers for electrons, in stacks with oxidised interfaces, HSE06 was 0.80 eV off on average (25% of their size), mostly too low. That failed our check, as it did no better between like cases than predicting no change. A defect's shift of the barrier had the measured sign in 9 of 9 cases in HSE06, as a median over sites, though 7 of those medians were under 0.1 eV. No formation energy or size of a shift was checked. The cell is neutral, so any charge on the defect comes from the electrodes, whose Fermi level sets it. Every value is for this cell's 9.4 × 10¹³ defects per cm², with no correction to a lone defect. Inside the oxide that density favours smaller charges, lowers a positive defect's levels and raises a negative one's. No value has vibrations or temperature. The electrode has drawn O outwards, so that the oxide's outer layers are rebuilt and have O vacancies of their own. "], "members": [{"member": "3.1 Å inside the electrode from interface 1", "note": "The clean oxide has filled states of its own in its gap, 0.6 eV under the Fermi level in r²SCAN.", "LAK": 0.02, "r²SCAN": 0.02, "PBEsol": 0.02}, {"member": "1.7 Å from the electrode's outer plane at interface 1", "note": "In r²SCAN Hf131 has left its site, 2.3 Å from the electrode's outer plane at interface 1, for a place 2.6 Å away and 2.5 Å from the electrode's outer plane at interface 1. So the values are of the defect together with that rearrangement. The barrier's shift is this form's, and not the defect's in general. In r²SCAN another form, in which no atom has left its site, is 2.06 eV higher, and at this cell's density shifts it by −0.04 eV instead of +0.45. The clean oxide has filled states of its own in its gap, 0.6 eV under the Fermi level in r²SCAN.", "PBEsol": 0.4}, {"member": "4.2 Å from the electrode's outer plane at interface 1, in the monoclinic HfO₂", "note": "In r²SCAN Hf131 has left its site, 2.3 Å from the electrode's outer plane at interface 1, for a place 2.6 Å away and 2.8 Å from the electrode's outer plane at interface 1. O148 also moved by over 1.7 Å. So the values are of the defect together with that rearrangement. The clean oxide has filled states of its own in its gap, 0.6 eV under the Fermi level in r²SCAN.", "LAK": 0.3, "r²SCAN": 0.28}]}]}